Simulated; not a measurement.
{"formula": "TiTaC", "space_group": "C2/m", "property": "optical response and colour of a metal", "method": {"name": "r²SCAN", "program": "dft", "known_error": "In our tests on 21 metals, its reflectance near 633 nm missed the measured one by 4 percentage points in the median, but by 19 to 28 in copper, TiN and AuAl₂, and in an earlier test by 38 in VN."}, "notes": ["The spectrum is that of independent particles, without local fields or spin–orbit coupling. The free electrons' damping isn't calculated, but taken as 0.1 eV. The transitions between bands are smeared by 0.1 eV, and their lifetimes, which would smooth peaks and dips, are left out.", "A reflectance is a flat surface's at normal incidence, and the colour is that of its mirror reflection in daylight. They and ε are means over polarisations. The film is free-standing and has that mean ε, and the sunlight is AM1.5G. The sphere is far smaller than the wavelength, and a value for a range is a mean over photon energy.", "The lowest plasmon is taken as the first energy at which ε₁ rises through zero with an ε₂ under 2, or under 5 if that zero is sharp. The strongest peak of energy loss can lie far higher. Over 8 eV ε₁ often grazes zero, so the plasmon can be many eV wide, and another zero could have counted. Its energy hasn't been tested against measurement."], "structure": {"cell": {"a": 11.559, "b": 3.117, "c": 5.265, "beta": 122.07}, "sites": [["Ti", "4i", 0.1285, 0, 0.4422], ["Ta", "4i", 0.3768, 0, 0.0647], ["C", "4i", 0.2485, 0, 0.2478]], "relaxed_in": "r²SCAN", "starting_structure": "a calculated one from the Alexandria database"}, "values": {"unscreened_plasma_energy_of_free_electrons_eV": 4.17, "least_unscreened_plasma_energy_over_polarisations_eV": 3.36, "polarisation_of_plasmon_and_onset": "in the direction in which the crystal conducts best", "lowest_plasmon_eV": 21.56, "interband_onset_eV": null, "reflectance_percent": {"450 nm": 44, "550 nm": 45, "633 nm": 46, "650 nm": 47}, "permittivity_at_633_nm": {"ε1": 6.9, "ε2": 17}, "interband_ε2": {"0.5 eV": 20, "0.75 eV": 16, "1 eV": 16, "1.25 eV": 18, "1.5 eV": 18, "2 eV": 17, "3 eV": 15, "5 eV": 12}, "colour_CIELAB": {"L*": 73, "a*": 1, "b*": 1, "C*": 2}, "sunlight_absorbed_by_an_opaque_piece_percent": 51, "daylight_through_a_10_nm_film_percent": 27, "width_of_hyperbolic_range_eV": 0.0, "absorption_of_a_small_sphere_in_water_um2_per_um3": {"400 to 700 nm": 12, "700 to 1350 nm": 6.1}, "mean_interband_ε2_from_800_to_2500_nm": 17}, "ground_state": {"method": "r²SCAN", "program": "dft", "energy_above_hull_meV_per_atom": 44, "magnetic_order": "none"}, "notes_on_the_results": {"notes": ["The free electrons' plasma energy is 4.17 eV (5.2 along b, 3.7 at 8° from a and 3.4 nearly perpendicular to the ab plane). The plasmon is given for light polarised in the direction in which the crystal conducts best. That polarisation's ε₁ first rises through zero at 1.22 eV, but with an ε₂ of 13 that is too damped to count as a plasmon. The lowest zero that is sharp, or has little loss, is the plasmon at 21.56 eV.", "For light polarised in the direction in which the crystal conducts best, the ε₂ of the transitions between bands is already over 1 at 0.3 eV, the lowest energy that is looked at, so no onset is given. A clear window, in which it stays under 1 just above the plasmon, is looked for only where the plasmon lies under 5 eV.", "At 633 nm, depending on the polarisation, the reflectance runs from 43 to 49%, a contrast of 6 points.", "The absorption of a small sphere of it in water has no strong, clear peak between 0.5 and 5 eV, but rises to 40 μm² per μm³ by 5 eV. The sphere's plasmon needs ε₁ near −3.5 and a small ε₂.", "From 0.65 eV to 1.22 eV, ε₁ is negative for one polarisation and positive for another, and that is the widest of several such stretches. But to count as hyperbolic it has to be larger in size than ε₂ in both, and no such range is 0.05 eV wide. Within that stretch it comes nearest at 0.99 eV, where ε is −9.5 + 12i along b and 13 + 17i nearly perpendicular to the ab plane."]}, "run_times": {"this_property": ["r²SCAN single point with independent-particle optics (6 atoms, 768 k-points, 46 empty bands): 36 min on 4 vCPUs (AMD EPYC)."]}}